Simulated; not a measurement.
{"formula": "Bi3PSe3", "space_group": "P2_1/m", "property": "electric field gradients and quadrupole couplings", "method": {"name": "r²SCAN+rVV10", "program": "dft", "known_error": "In our tests on 74 crystals, 83 quadrupole couplings of various elements lay typically 10% from the measured ones, and within 25% four times in five, though small ones can be far off."}, "notes": ["The gradients are for atoms at rest. Vzz is the tensor's principal value of largest size. A coupling is the size of eQVzz/h, for the isotope's tabulated quadrupole moment Q (Stone, IAEA, INDC(NDS)-0833, 2021, and for Bi arXiv:2503.19488). A site's number counts its element's sites in the structure's order. The gradients are calculated with harder PAW data than usual, which can change the gradients at elements other than Bi by about a tenth.", "Spin–orbit coupling is left out, which can move the gradients at and beside Bi. In our tests it moved some heavy elements' by next to nothing, and Bi's in Bi₂Se₃ by over half.", "The remaining notes are on the crystal's structure and ground state.", "The ground state's two gaps alone don't show whether spin–orbit coupling has inverted the bands.", "Without spin–orbit coupling, the gap in r²SCAN+rVV10 of a compound of Pb, Bi or Po can be far wider than the real one, as it is in PbTe and Bi₂Te₃.", "With spin–orbit coupling a gap in r²SCAN+rVV10 is usually too narrow, unless the bands are inverted, so it needn't be nearer the real one than the gap without."], "caution": "Some of these results are doubtful; see the notes after them.", "values": {"sites": {"Bi1": {"Vzz_1e21_V_per_m2": -29.7, "asymmetry": 0.07, "Vzz_axis": "along c (towards a neighbouring Se)", "isotope": "209Bi", "quadrupole_coupling_size_MHz": 303, "highest_NQR_line_MHz": 50.5}, "Bi2": {"Vzz_1e21_V_per_m2": -25.2, "asymmetry": 0.26, "Vzz_axis": "along c (towards a neighbouring P)", "isotope": "209Bi", "quadrupole_coupling_size_MHz": 257, "highest_NQR_line_MHz": 42.6}, "Bi3": {"Vzz_1e21_V_per_m2": -8.16, "asymmetry": 0.67, "Vzz_axis": "at 48° to its shortest bond (to Se)", "isotope": "209Bi", "quadrupole_coupling_size_MHz": 83.3, "highest_NQR_line_MHz": 13.4}, "P": {"Vzz_1e21_V_per_m2": -1.67, "asymmetry": 0.99}, "Se1": {"Vzz_1e21_V_per_m2": 16.7, "asymmetry": 0.23}, "Se2": {"Vzz_1e21_V_per_m2": 5.05, "asymmetry": 0.08}, "Se3": {"Vzz_1e21_V_per_m2": -17.1, "asymmetry": 0.04}}}, "structure": {"cell": {"a": 8.315, "b": 4.148, "c": 11.948, "beta": 98.57}, "sites": [["Bi", "2e", 0.083, 0.25, 0.356], ["Bi", "2e", 0.232, 0.25, 0.8878], ["Bi", "2e", 0.5999, 0.25, 0.3575], ["P", "2e", 0.18, 0.25, 0.6546], ["Se", "2e", 0.03, 0.25, 0.1307], ["Se", "2e", 0.5267, 0.25, 0.1263], ["Se", "2e", 0.6774, 0.25, 0.6215]], "relaxed_in": "r²SCAN+rVV10", "starting_structure": "a calculated one from the Alexandria database"}, "ground_state": {"method": "r²SCAN+rVV10", "program": "dft", "energy_above_hull_meV_per_atom": 69, "magnetic_order": "none"}, "notes_on_the_results": {"notes": ["By Löwdin's projections, Bi1's p orbital along the axis of Vzz holds 0.84 electrons, and the two across it 0.79 each on average; Bi2's p orbital along the axis of Vzz holds 0.82 electrons, and the two across it 0.76 each on average; Bi3's p orbital along the axis of Vzz holds 0.84 electrons, and the two across it 0.80 each on average. These counts move charge from anions to cations, so they compare only between sites with like neighbours, and to about 0.03 electron. In our tests an imbalance of under 0.2 electron followed the gradient poorly.", "Where the asymmetry is near 1, Vzz's sign and axis say little.", "The remaining notes are on the crystal's structure and ground state.", "The crystal's relaxation moved far from the starting structure."]}, "run_times": {"this_property": ["r²SCAN+rVV10 single point with electric field gradients (14 atoms, 100 k-points, 800 eV cutoff): 53 s on 16 vCPUs (AMD EPYC).", "r²SCAN+rVV10 single point (14 atoms, 100 k-points): 15 s on 16 vCPUs (AMD EPYC).", "Together these used 18 vCPU-minutes."]}}